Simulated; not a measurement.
{"formula": "Gd3AlC", "space_group": "Pm-3m", "property": "Mössbauer parameters", "of": {"nucleus": "155Gd"}, "method": {"name": "r²SCAN", "program": "dft", "known_error": "In our tests its isomer shifts missed 17 measured ones by 0.02 mm/s on average, of a range of 0.7."}, "notes": ["The parameters are for atoms at rest. Velocities are for the γ ray of 86.5 keV. The coupling is eQVzz, for the ground level's tabulated quadrupole moment Q of +1270 mb (Stone, IAEA, INDC(NDS)-0833, 2021).", "The isomer shift is against a source in SmPd₃, from the density at the nucleus by a straight line that is fitted to the measured shifts of 17 sites. Thirteen of those sites are in closely related silicides, and none is in an oxide. In our tests on three metals, Vzz was 0.4 to 1.6 times the measured one.", "Spin–orbit coupling is left out, which can move the gradients at and beside Gd. In our tests it moved some heavy elements' by next to nothing, and Bi's in Bi₂Se₃ by over half.", "The gradients are those of the magnetic state, whose order, uneven filling of the orbitals or slight distortion can give a site a gradient or an asymmetry that the structure's symmetry forbids.", "The remaining notes are on the crystal's structure and ground state.", "r²SCAN can choose the wrong magnetic order in a metal."], "caution": "The crystal's structure or ground state is in some doubt; see the notes after the results.", "values": {"sites": {"Gd": {"isomer_shift_mm_per_s": 0.33, "quadrupole_coupling_mm_per_s": -19.02, "Vzz_1e21_V_per_m2": -43.2, "asymmetry": 0.01, "Vzz_axis": "along ⟨100⟩ (towards a neighbouring C)"}}}, "structure": {"cell": {"a": 4.944}, "sites": [["Gd", "3c", 0, 0.5, 0.5], ["Al", "1a", 0, 0, 0], ["C", "1b", 0.5, 0.5, 0.5]], "relaxed_in": "r²SCAN", "starting_structure": "a calculated one from the Materials Project"}, "ground_state": {"method": "r²SCAN", "program": "dft", "energy_above_hull_meV_per_atom": 0, "magnetic_order": "antiferromagnetic"}, "notes_on_the_results": {"notes": ["No hyperfine field is given, since in our tests at Eu and Gd its contact part was 3 to 8 times the whole measured field.", "The remaining notes are on the crystal's structure and ground state.", "In its magnetic order, a distortion strains the crystal by up to 0.3% and shifts atoms by up to 0.05 Å, which is averaged out in the structure that is given."]}, "run_times": {"this_property": ["r²SCAN single point with electric field gradients, 2 runs (10 atoms, spin-polarised): 62 s (810 k-points) and 69 s (1,620 k-points) on 16 vCPUs (AMD EPYC)."]}}